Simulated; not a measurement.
{"material": "amorphous Ta₀.₈Si₀.₂O₂.₀₆N₀.₂₃ on Si₃Ge", "family": "amorphous insulators on silicon, germanium and other cubic channels", "design": {"channel": "Si3Ge", "host": "Ta", "guest": "Si", "share": 0.2, "nitrogen": 0.1}, "what": "one cell of amorphous Ta₀.₈Si₀.₂O₂.₀₆N₀.₂₃", "formula": "Ta25N7O64Si6", "method": "Quenched from the melt with the learned potential PET-MAD, which also gave the vibrations, and relaxed with its cell in r²SCAN (our DFT code). The gap with vibrations is from one snapshot, so its difference from the gap at rest is noisy. A gap is at Γ. It passes over one filled level for every 20 anions, and up to as many empty ones that are spread over fewer than ten atoms. The optical permittivity is from r²SCAN in VASP.", "check_against_measurements": {"summary": "This method failed its check, against internal photoemission from one group on 12 channels and photoemission from seven groups on silicon. Between channels, a change in the insulator's conduction edge over the channel's valence edge was 0.68 eV off (root mean square), where 0.5 was allowed and predicting no change gives 0.70. A change of insulator was 0.69 eV off for electrons, against 0.64, and 0.87 for holes, against 0.92. Without silica, both were about twice as far off as predicting no change. Against internal photoemission, the conduction edges of insulators other than silica lay 0.5 eV too low on silicon, on average, and 0.5 eV too high on germanium. Barriers for holes were 0.7 eV too high on average, and Al₂O₃'s and HfO₂'s on silicon 0.9 to 2.3 eV too high. Nine of the alloy channels weren't compared, SiGe among them. The channel's gap, which the barrier for electrons subtracts, is unchecked, as are the density, the permittivity and the bonds.", "properties": {}}, "caveats": ["By our own rule, a cell is partly crystallised if its cations' strongest Bragg peak is over half a perfect crystal's. Glassy ones have 0.15 to 0.4 of it, and some lie between.", "The hybrid's gaps of these glasses can miss those of real films by about 2 eV either way. Silica's is 9.9 eV against a measured 8.9 (Afanas'ev and Stesmans, 2000)."], "quench_ps": 13.8, "partly_crystallised": false, "density_g_cm3": 5.853, "optical_permittivity_zz": 3.731, "gap_ev": {"r2scan": 3.686, "hse06": 4.613, "dielectric_dependent_pbe0": 5.526, "dielectric_dependent_pbe0_with_vibrations": 5.361}, "cations": {"Si": {"anions_around": 4.0, "median_bond_angstrom": 1.641}, "Ta": {"anions_around": 5.32, "median_bond_angstrom": 1.936}}, "largest_force_left_ev_angstrom": 0.029, "structure_from_learned_potential": {"lattice_angstrom": [[11.834, 0.0, 0.0], [0.0, 11.834, 0.0], [0.0, 0.0, 11.834]], "sites_fractional": [["Si", 0.7447, 0.3142, 0.4549], ["O", 0.0158, 0.0308, 0.0064], ["Ta", 0.0456, 0.5966, 0.8033], ["O", 0.839, 0.4, 0.5042], ["Ta", 0.6266, 0.1514, 0.876], ["O", 0.8977, 0.5696, 0.1941], ["O", 0.8598, 0.2542, 0.7894], ["Ta", 0.1247, 0.2767, 0.2775], ["O", 0.52, 0.4941, 0.6317], ["O", 0.2, 0.1793, 0.5625], ["N", 0.4757, 0.7711, 0.668], ["Ta", 0.7278, 0.9332, 0.2435], ["O", 0.2649, 0.6495, 0.598], ["O", 0.6983, 0.082, 0.266], ["O", 0.5632, 0.8594, 0.4757], ["Ta", 0.8494, 0.5463, 0.5703], ["Ta", 0.5754, 0.7749, 0.0909], ["Ta", 0.4246, 0.9089, 0.5573], ["Si", 0.482, 0.5917, 0.8889], ["Si", 0.1153, 0.056, 0.1005], ["O", 0.1637, 0.5098, 0.7338], ["O", 0.0945, 0.3688, 0.5517], ["O", 0.994, 0.5708, 0.632], ["O", 0.4834, 0.6309, 0.0239], ["O", 0.8722, 0.8941, 0.8907], ["O", 0.0637, 0.4221, 0.2679], ["O", 0.9767, 0.1809, 0.6084], ["O", 0.4773, 0.6778, 0.2238], ["O", 0.5691, 0.8014, 0.9315], ["Si", 0.1176, 0.6858, 0.0646], ["O", 0.3992, 0.4001, 0.0938], ["O", 0.5242, 0.6213, 0.4676], ["Ta", 0.8988, 0.7731, 0.4404], ["Ta", 0.477, 0.4415, 0.4864], ["O", 0.2777, 0.2517, 0.3357], ["O", 0.2322, 0.0168, 0.032], ["O", 0.1183, 0.5714, 0.4312], ["Ta", 0.3142, 0.8848, 0.9997], ["Ta", 0.8618, 0.9922, 0.019], ["O", 0.2855, 0.8789, 0.632], ["Ta", 0.7701, 0.5232, 0.1079], ["O", 0.3647, 0.806, 0.4184], ["N", 0.7358, 0.661, 0.5972], ["Ta", 0.1757, 0.5108, 0.5699], ["O", 0.0508, 0.2084, 0.4013], ["O", 0.4463, 0.2761, 0.5186], ["N", 0.8924, 0.6131, 0.4221], ["O", 0.9611, 0.4604, 0.8415], ["Ta", 0.8271, 0.1548, 0.668], ["Ta", 0.3289, 0.1886, 0.4713], ["O", 0.4795, 0.2221, 0.9204], ["O", 0.9252, 0.8234, 0.591], ["N", 0.1147, 0.1868, 0.1531], ["O", 0.4457, 0.4662, 0.3262], ["O", 0.7818, 0.8595, 0.3798], ["Ta", 0.7512, 0.2281, 0.1793], ["O", 0.0251, 0.7832, 0.0867], ["O", 0.7553, 0.0852, 0.9369], ["O", 0.4323, 0.8765, 0.0958], ["Ta", 0.5283, 0.3449, 0.0042], ["Ta", 0.585, 0.6419, 0.6478], ["O", 0.0816, 0.606, 0.9621], ["N", 0.6108, 0.4626, 0.1345], ["O", 0.8555, 0.1367, 0.1129], ["O", 0.1358, 0.6224, 0.1839], ["O", 0.4968, 0.9908, 0.6709], ["O", 0.7556, 0.1997, 0.5306], ["O", 0.6668, 0.1579, 0.7275], ["Ta", 0.4716, 0.5172, 0.1769], ["O", 0.369, 0.6376, 0.828], ["Ta", 0.8129, 0.4027, 0.8392], ["Si", 0.0741, 0.2366, 0.5358], ["O", 0.4907, 0.456, 0.8956], ["Ta", 0.5003, 0.7521, 0.3753], ["N", 0.8782, 0.9198, 0.1733], ["Ta", 0.5396, 0.88, 0.7929], ["O", 0.7818, 0.5222, 0.9536], ["O", 0.7696, 0.4619, 0.7063], ["O", 0.6242, 0.3801, 0.4566], ["Ta", 0.8487, 0.8384, 0.7395], ["O", 0.8506, 0.0039, 0.6958], ["O", 0.8126, 0.3656, 0.1203], ["Ta", 0.2938, 0.7403, 0.721], ["O", 0.1018, 0.9589, 0.1996], ["O", 0.3132, 0.4457, 0.5203], ["O", 0.1491, 0.7321, 0.7849], ["N", 0.0086, 0.7756, 0.3198], ["O", 0.591, 0.6226, 0.8074], ["O", 0.3635, 0.8696, 0.85], ["O", 0.5896, 0.8412, 0.2564], ["Si", 0.0059, 0.8585, 0.2015], ["O", 0.2341, 0.755, 0.0324], ["O", 0.6767, 0.3205, 0.9094], ["Ta", 0.0243, 0.5871, 0.3], ["O", 0.6954, 0.6741, 0.1192], ["O", 0.7765, 0.2844, 0.3272], ["O", 0.6127, 0.2303, 0.101], ["O", 0.6897, 0.8444, 0.7418], ["O", 0.9155, 0.7013, 0.7894], ["O", 0.3829, 0.0435, 0.4626], ["O", 0.6846, 0.9083, 0.0836], ["O", 0.5446, 0.0155, 0.8812]]}, "structure_after_r2scan": {"lattice_angstrom": [[11.652, 0.172, 0.082], [0.172, 11.947, 0.092], [0.082, 0.092, 11.852]], "sites_fractional": [["Si", 0.7593, 0.3131, 0.4566], ["O", 0.0064, 0.0258, 0.0111], ["Ta", 0.0465, 0.595, 0.8068], ["O", 0.8537, 0.3971, 0.5029], ["Ta", 0.6187, 0.1522, 0.8704], ["O", 0.8962, 0.5671, 0.1966], ["O", 0.866, 0.25, 0.7994], ["Ta", 0.1214, 0.2715, 0.2774], ["O", 0.5247, 0.4922, 0.6293], ["O", 0.2157, 0.1839, 0.5608], ["N", 0.4725, 0.7738, 0.6638], ["Ta", 0.722, 0.9346, 0.2515], ["O", 0.2645, 0.649, 0.5968], ["O", 0.6915, 0.0831, 0.2752], ["O", 0.56, 0.855, 0.4687], ["Ta", 0.8544, 0.5409, 0.5711], ["Ta", 0.577, 0.7795, 0.086], ["Ta", 0.4198, 0.9083, 0.5507], ["Si", 0.4822, 0.5953, 0.8873], ["Si", 0.1074, 0.0513, 0.1016], ["O", 0.1684, 0.5092, 0.7374], ["O", 0.0995, 0.369, 0.5585], ["O", 0.9986, 0.5706, 0.6328], ["O", 0.4836, 0.6406, 0.0191], ["O", 0.869, 0.8892, 0.8961], ["O", 0.0624, 0.42, 0.2687], ["O", 0.9906, 0.1806, 0.6199], ["O", 0.4732, 0.6845, 0.2193], ["O", 0.5773, 0.812, 0.9281], ["Si", 0.1158, 0.6856, 0.0656], ["O", 0.3948, 0.4118, 0.0944], ["O", 0.5221, 0.6224, 0.4673], ["Ta", 0.8981, 0.7684, 0.4438], ["Ta", 0.4845, 0.4423, 0.4831], ["O", 0.2787, 0.2493, 0.3269], ["O", 0.226, 0.0183, 0.0277], ["O", 0.1233, 0.566, 0.43], ["Ta", 0.308, 0.8851, 0.996], ["Ta", 0.85, 0.9866, 0.0223], ["O", 0.2786, 0.8802, 0.6281], ["Ta", 0.7701, 0.521, 0.1084], ["O", 0.3573, 0.8077, 0.4154], ["N", 0.7355, 0.6544, 0.5921], ["Ta", 0.1784, 0.5092, 0.5725], ["O", 0.0547, 0.2098, 0.4093], ["O", 0.4587, 0.2769, 0.5014], ["N", 0.8947, 0.6099, 0.4227], ["O", 0.9636, 0.4581, 0.8436], ["Ta", 0.8367, 0.1564, 0.6757], ["Ta", 0.3405, 0.1897, 0.4606], ["O", 0.4758, 0.2255, 0.9316], ["O", 0.9249, 0.8219, 0.5924], ["N", 0.104, 0.179, 0.1586], ["O", 0.4488, 0.4745, 0.3262], ["O", 0.7773, 0.8553, 0.3838], ["Ta", 0.7456, 0.2273, 0.1872], ["O", 0.0185, 0.7806, 0.0907], ["O", 0.7438, 0.0787, 0.9329], ["O", 0.4283, 0.8778, 0.0897], ["Ta", 0.5262, 0.3475, 0.0092], ["Ta", 0.5821, 0.6399, 0.6419], ["O", 0.0816, 0.6063, 0.9643], ["N", 0.608, 0.4708, 0.1334], ["O", 0.8388, 0.1338, 0.1067], ["O", 0.1375, 0.6194, 0.1836], ["O", 0.4935, 0.9896, 0.6602], ["O", 0.769, 0.2019, 0.5363], ["O", 0.6687, 0.1675, 0.7249], ["Ta", 0.466, 0.5264, 0.1743], ["O", 0.3663, 0.6394, 0.8256], ["Ta", 0.8161, 0.3989, 0.843], ["Si", 0.0844, 0.2378, 0.5413], ["O", 0.4941, 0.461, 0.8985], ["Ta", 0.495, 0.7516, 0.3708], ["N", 0.8745, 0.9223, 0.1815], ["Ta", 0.5352, 0.8817, 0.7853], ["O", 0.7797, 0.5182, 0.9539], ["O", 0.7744, 0.4557, 0.7077], ["O", 0.6384, 0.3849, 0.4534], ["Ta", 0.8514, 0.8412, 0.7429], ["O", 0.8593, 0.0055, 0.703], ["O", 0.8086, 0.364, 0.126], ["Ta", 0.2902, 0.7412, 0.7161], ["O", 0.1024, 0.9512, 0.1989], ["O", 0.3198, 0.4439, 0.5242], ["O", 0.1429, 0.7322, 0.7819], ["N", 0.0081, 0.772, 0.3226], ["O", 0.5899, 0.6275, 0.8028], ["O", 0.3613, 0.8693, 0.8466], ["O", 0.5865, 0.8402, 0.2525], ["Si", 0.0035, 0.8563, 0.205], ["O", 0.2309, 0.7553, 0.0298], ["O", 0.6758, 0.3155, 0.9158], ["Ta", 0.0253, 0.5797, 0.3005], ["O", 0.6974, 0.6761, 0.1136], ["O", 0.7929, 0.2751, 0.3313], ["O", 0.5999, 0.2439, 0.124], ["O", 0.6915, 0.8475, 0.7343], ["O", 0.9119, 0.6985, 0.7898], ["O", 0.3903, 0.043, 0.4514], ["O", 0.6864, 0.914, 0.0868], ["O", 0.5333, 0.0215, 0.8639]]}, "run_times": ["r²SCAN and HSE06 on the channel's crystal in our DFT code (8 atoms): 120 s on 16 vCPUs (Intel Xeon).", "melt, quench and vibrations of the glass with PET-MAD, 6 runs (102 atoms): 837 to 2,651 s each on 4 vCPUs (AMD EPYC, Intel Xeon).", "r²SCAN relaxation of the glass in our DFT code, 6 runs (102 atoms): 192 to 663 s each on 16 vCPUs (AMD EPYC, Intel Xeon).", "levels of the glass in our DFT code, once with HSE06 and twice with dielectric-dependent PBE0, 6 runs (102 atoms): 224 to 734 s each on 16 vCPUs (AMD EPYC, Intel Xeon).", "melt and quench of the insulator on the channel with PET-MAD, 10 runs (218 atoms): 1,091 to 1,811 s each on 16 vCPUs (AMD EPYC).", "r²SCAN relaxation of the stack in our DFT code, 10 runs (218 atoms): 218 to 512 s each on 16 vCPUs (AMD EPYC, Intel Xeon)."]}